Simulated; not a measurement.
{"formula": "RbNp2SbS8", "space_group": "Cm", "property": "refractive index and optical absorption", "method": {"name": "r²SCAN+rVV10 by independent particles, moved to HSE06's gap, without excitons, local fields, phonons or spin–orbit coupling", "program": "dft", "known_error": "We have no test on magnets, and in our tests on 54 other crystals with direct gaps over 1.2 eV, it missed the refractive index measured below the gap by 3% on average."}, "notes": ["Spin–orbit coupling, which is left out, splits a partly filled f shell, and may change the gap and this spectrum markedly.", "The onsets share the error of HSE06's gap. We have no test on such magnets, and in our tests on four magnetic dioxides of actinides HSE06 missed the measured gap by 0.3 eV on average.", "The remaining notes are on the crystal's structure and ground state.", "A partly filled 5f shell has several states in r²SCAN, and a calculation can end in one that is up to 0.1 eV per atom above the lowest, with another gap and another ranking of the magnetic orders.", "The ground state's moments on neptunium are the spins alone, without the orbital moments that spin–orbit coupling brings. The real moments on neptunium, and their order, may be quite different, or they may vanish.", "r²SCAN puts the filled 5f levels of neptunium too high and the empty ones too low, so the real gap may be much wider than r²SCAN's.", "r²SCAN+rVV10 can choose the wrong magnetic order, or give one to a crystal that really has none."], "caution": "Some of these results are doubtful; see the notes after them.", "values": {"refractive_index_at_long_wavelengths": 2.47, "electronic_permittivity": 6.08, "refractive_index_at_589_nm": 2.71, "refractive_index_at_589_nm_by_polarisation": {"perpendicular to the ab plane": 2.36, "along a": 2.86, "along b": 2.87}, "birefringence_at_long_wavelengths": 0.356, "birefringence_at_589_nm": 0.511, "abbe_number": null, "onset_of_direct_absorption_at_1_per_μm_eV": 2.27, "onset_above_band_gap_eV": 0.33, "onset_of_direct_absorption_at_10_per_μm_eV": 2.63, "direct_absorption_at_589_nm_per_μm": 0.14, "efficiency_of_an_ideal_solar_cell_0.5_μm_thick_by_direct_absorption_percent": 15.1}, "structure": {"cell": {"a": 7.996, "b": 11.102, "c": 7.177, "beta": 106.41}, "sites": [["Rb", "2a", 0, 0, 0], ["Np", "4b", 0.1296, 0.2519, 0.5304], ["Sb", "2a", 0.456, 0, 0.838], ["S", "2a", 0.1603, 0, 0.6175], ["S", "2a", 0.6445, 0, 0.6212], ["S", "4b", 0.3227, 0.1653, 0.2828], ["S", "4b", 0.3153, 0.3506, 0.2938], ["S", "4b", 0.4467, 0.2396, 0.7956]], "relaxed_in": "r²SCAN+rVV10", "starting_structure": "a guess, made by putting other elements into another crystal's structure, and relaxing or resizing it with learned potentials"}, "ground_state": {"method": "r²SCAN+rVV10", "program": "dft", "energy_above_hull_meV_per_atom": 0, "magnetic_order": "ferromagnetic", "kind_of_order_is_decided_in_this_method": false}, "notes_on_the_results": {"notes": ["Every transition is moved up by 1.53 eV, which makes the least direct gap 1.94 eV, as in HSE06. That is also its band gap.", "The transition across r²SCAN+rVV10's least direct gap, at Γ, is forbidden or nearly so: its Kane energy 2|p|²/m is under 0.01 eV. The first transition at that point whose mean Kane energy is 1 eV or more lies 1.86 eV higher.", "Direct absorption that is under 1 per μm, but can still matter in a thick piece, begins at the least direct gap of 1.94 eV.", "Some polarisation reaches 1 per μm at 2.25 eV, and at 2.61 eV all of them do, a spread of 0.36 eV. The first polarisation lies along a and the last perpendicular to the ab plane, 90° apart.", "Up to 9 eV, the mean ε₂, smoothed by 0.1 eV, has peaks of 4.5 at 4.4 eV and 6.8 at 6.2 eV.", "Light of 589 nm lies above the direct gap, so the index there is the real part of a complex one, which we haven't tested and which can change fast with the wavelength. The mean index rises by 0.2210 from 656 to 486 nm, for an Abbe number of 7.7, which doesn't count, since the crystal absorbs at or near those wavelengths.", "Sunlight (AM1.5G) offers 16.1 mA/cm² above the band gap of 1.94 eV, of which a film 500 nm thick on a mirror, with no reflection at its front, absorbs 10.1. With only the radiative loss of a perfect absorber with that gap, a film's efficiency would be 15.1%. That is as uncertain as the absorption near the edge.", "The shift exceeds the gap that it corrects, so the strength of the absorption near the edge is uncertain. Where that absorption is strong, the index is uncertain too, even at long wavelengths. In a magnet one shift for all transitions is crude, and those within an ion's own shell, which colour many such crystals, are missing. Local fields, which are strong in a molecule or a molecular ion, would lower the index most along its bonds, and can halve the birefringence. With Np, spin–orbit coupling could lower the edge by anything from almost nothing to about 1.2 eV, and no value from this spectrum is corrected for that. If p, d or f levels of Np and Sb form a band edge, spin–orbit coupling mixes them, which can brighten a weak or forbidden transition, though not one that parity forbids, and can shrink the spread between polarisations. r²SCAN+rVV10 misplaces the f levels of Np, so the transitions from or to them are unreliable.", "The remaining notes are on the crystal's structure and ground state.", "The magnetic order is undecided, since the lowest states are too close to rank with confidence.", "The magnetic order is in doubt, since the runs that ranked the orders may have filled the orbitals differently."]}, "run_times": {"this_property": ["HSE06 single point with band energies, 2 runs (12 atoms, 3×3×3 k-mesh, bands at 5 k-points, spin-polarised): 14 to 19 min each on 16 vCPUs (Intel Xeon).", "PBEsol+U single point, 2 runs (12 atoms, 8 k-points, spin-polarised): 21 to 69 s each on 4 vCPUs (Intel Xeon).", "PBEsol+U search for the lowest filling of the orbitals (12 atoms, 8 k-points, spin-polarised, light settings): 3.9 min on 4 vCPUs (Intel Xeon).", "r²SCAN+rVV10 single point with independent-particle optics, 2 runs (12 atoms, 128 k-points, spin-polarised): 8.0 min (1 k-point for the optics, 40 empty bands) and 27 min (80 empty bands, k·p interpolation between the k-points) on 16 vCPUs (Intel Xeon).", "Together these used 19 vCPU-hours."]}}